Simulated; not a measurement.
{"formula": "SrFe(TeO3)2", "space_group": "C2/c", "property": "Bader charges", "method": {"name": "r²SCAN+U (U = 2.5 eV on Fe), with Bader's analysis of the density", "program": "our DFT code", "known_error": "In our tests on over 100 crystals, our DFT code's and VASP's mean charges of an element differed by 0.01 e in the median, and by about 0.3 e at most, in perchlorates, where our DFT code's match a calculation with all the electrons."}, "notes": ["Sites are numbered by element in the order of the structure's list, and are given only where an element's atoms differ by 0.05 e or more.", "A Bader charge is not an oxidation state: in a salt it's usually smaller, and in an alloy it also counts how the atoms share the space.", "Our own script averages the atoms' charges, and gives any maximum of the density on a bond between two like atoms of a non-metal or metalloid to those atoms.", "The values leave out spin–orbit coupling.", "The remaining notes are on the crystal's structure and ground state.", "In our tests on oxides, the gap in r²SCAN with a U missed measured ones by 0.5 eV on average, and was about as often too wide as too narrow.", "r²SCAN+U can choose the wrong magnetic order, or give one to a crystal that really has none."], "caution": "The crystal's structure or ground state is in some doubt; see the notes after the results.", "structure": {"cell": {"a": 9.093, "b": 12.911, "c": 7.581, "beta": 124.59}, "sites": [["Sr", "4e", 0, 0.0547, 0.25], ["Fe", "4e", 0, 0.7786, 0.25], ["Te", "8f", 0.15, 0.4046, 0.1626], ["O", "8f", 0.0908, 0.1102, 0.6291], ["O", "8f", 0.1548, 0.3346, 0.955], ["O", "8f", 0.1729, 0.4608, 0.587]], "relaxed_in": "r²SCAN+U (U = 2.5 eV on Fe)", "starting_structure": "a calculated one from the Alexandria database"}, "values": {"mean_charges_e": {"Sr": 1.67, "Fe": 1.48, "Te": 2.27, "O": -1.28}, "charges_of_unlike_sites_e": {"O1": -1.35, "O2": -1.24, "O3": -1.26}, "mean_basin_volumes_Å3": {"Sr": 18.8, "Fe": 12.3, "Te": 20.8, "O": 16.9}}, "ground_state": {"method": "r²SCAN+U", "program": "our DFT code", "energy_above_hull_meV_per_atom": 172, "magnetic_order": "antiferromagnetic"}, "notes_on_the_results": {"notes": ["The basins leave out 5% of the cell, where the density is under 0.001 electrons per bohr³.", "The remaining notes are on the crystal's structure and ground state.", "The crystal's relaxation moved far from the starting structure."]}, "run_times": {"this_property": ["Our DFT code, r²SCAN+U single point with Bader charges (20 atoms, 105 k-points, spin-polarised): 55 s on 16 vCPUs (AMD EPYC)."]}}